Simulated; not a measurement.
{"formula": "Rb2PuBr4Cl2", "space_group": "C2/m", "property": "magnetic ground state among collinear orders", "method": {"name": "r²SCAN+U (U = 1 eV on Pu)", "program": "dft", "known_error": "Our tests don't give its error for the magnetic order of a compound of Np or Pu, and it can choose the wrong order, or give one to a crystal that really has none."}, "notes": ["The moments are spins alone, and a site's is that within a sphere whose radius is about 0.4 of its atom's shortest bond.", "The values with spin–orbit coupling rest on a further run, with no atom moved and the spins started along c. All the others leave it out. A small change in an actinide's spin doesn't show that the coupling matters little.", "The moments on plutonium are the spins alone, without the orbital moment, which opposes the spin and is usually as large or larger. The real moments on plutonium, and their order, may be quite different, or they may vanish."], "caution": "Some of these results are doubtful; see the notes after them.", "structure": {"cell": {"a": 12.759, "b": 7.656, "c": 6.44, "beta": 97.14}, "sites": [["Rb", "4i", 0.3387, 0, 0.7206], ["Pu", "2a", 0, 0, 0], ["Br", "8j", 0.0979, 0.2555, 0.7886], ["Cl", "4i", 0.1558, 0, 0.2978]], "relaxed_in": "r²SCAN+U (U = 1 eV on Pu)", "starting_structure": "a calculated one from the Alexandria database"}, "values": {"magnetic_order": "antiferromagnetic", "kind_of_order_is_decided_in_this_method": true, "net_moment_μB_per_formula_unit": 0.0, "site_moments_μB": {"Pu": [3.91, -3.91], "Br": [0.03, -0.03]}, "with_spin_orbit": {"sizes_of_spin_moments_μB": {"Pu": 3.71}}, "without_it_on_the_same_k_points": {"sizes_of_spin_moments_μB": {"Pu": 3.91}}, "list_of_orders": [{"order": "the ground state's order (spins opposed in none of the Pu–Pu pairs at 6.44 Å and half at 7.44 Å)", "energy_meV_per_magnetic_atom": -1.1}, {"order": "spins opposed in all of the Pu–Pu pairs at 6.44 Å and half at 7.44 Å", "energy_meV_per_magnetic_atom": -1.0}, {"order": "spins opposed in none of the Pu–Pu pairs at 6.44 Å and all at 7.44 Å", "energy_meV_per_magnetic_atom": -0.4}, {"order": "spins opposed in all of the Pu–Pu pairs at 6.44 Å and all at 7.44 Å", "energy_meV_per_magnetic_atom": -0.2}, {"order": "parallel spins", "energy_meV_per_magnetic_atom": 0}]}, "ground_state": {"method": "r²SCAN+U", "program": "dft", "energy_above_hull_meV_per_atom": 8}, "notes_on_the_results": {"notes": ["By their coarse meshes of k-points, the list's energies can be several meV off.", "Spins are parallel out to 6.44 Å, and opposed in half of the Pu–Pu pairs at 7.44 Å and in all at 7.66 Å. The spins form alternating (110) layers, 6.6 Å apart. With its spins parallel, the net moment is 4.00 μB per formula unit, which counts the spin outside the spheres too.", "This is the lowest state found from six collinear starts. The list's distances and energies, per Pu, are from rougher runs with fewer k-points, on the structure relaxed from parallel spins. With the full k-points, and relaxed only where that promised a gain, this state lies 1.2 meV per Pu below parallel spins. Relaxing this order promised next to no gain, so its structure is the one to which the parallel start relaxed. The list leaves out further states, from +0.1 up.", "The electrons with a U may settle in several states, and this is the lowest that a search found in this cell."]}}